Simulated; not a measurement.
{"formula": "PtSn2", "space_group": "Fm-3m", "property": "phonon-limited electrical resistivity", "method": {"name": "Harmonic phonons and their coupling to the electrons by linear response in r²SCAN, without spin–orbit coupling, and then the Boltzmann equation, whose result our own script scales to the converged plasma energy", "program": "dft", "known_error": "In our tests it gave 0.35 to 1.6 times the measured resistivities of 37 compounds, and typically 0.85 times."}, "notes": ["The mesh of phonons stands for a supercell 14 Å wide. The electrons' smearing of 0.4 eV, with which the phonons were calculated, can hide a weak charge-density wave.", "The wire is a square one, whose walls scatter every electron diffusely.", "Spin–orbit coupling is left out, which may matter with Pt.", "In our tests on 20 superconductors, λ in r²SCAN was typically 1.5 times the value inferred from experiment."], "caution": "Some of these results are doubtful; see the notes after them.", "values": {"resistivity_300K_microohm_cm": 12, "resistivity_rise_300K_percent_per_K": 0.34, "resistivity_77K_microohm_cm": 2.4, "resistivity_of_8nm_wire_along_best_of_three_axes_300K_microohm_cm": 23, "current_weighted_mean_free_path_300K_nm": 14, "drude_lifetime_300K_fs": 12, "electronic_thermal_conductivity_by_wiedemann_franz_300K_W_per_m_K": 63, "plasma_energy_eV": 5.9, "root_mean_square_fermi_speed_1e6_m_per_s": 1.0, "states_of_both_spins_at_fermi_level_per_eV_per_atom": 0.3, "electron_phonon_coupling_lambda": 0.34, "transport_electron_phonon_coupling": 0.35, "phonon_energy_below_which_half_of_the_transport_coupling_lies_meV": 9.0}, "structure": {"cell": {"a": 6.48}, "sites": [["Pt", "4a", 0, 0, 0], ["Sn", "8c", 0.25, 0.25, 0.25]], "relaxed_in": "r²SCAN", "starting_structure": "a measured one from the Crystallography Open Database"}, "ground_state": {"method": "r²SCAN", "program": "dft", "energy_above_hull_meV_per_atom": 0, "magnetic_order": "none"}, "notes_on_the_results": {"notes": ["In μΩ cm, the resistivity is 1207 times the transport coupling, λ_tr, over the square of the plasma energy in eV, times 0.98 for how fully 300 K excites the phonons, and times 0.98 for the rest: the current favours the states that scatter least, and the bands change within kT of the Fermi level. The rise with temperature and the value at 77 K are by Ziman's formula, which at 77 K lay 10 to 80% above the full Boltzmann equation in our tests.", "The mean free path isn't scaled to the converged plasma energy, and its convergence with the mesh for the Fermi surface wasn't checked. With an eighth of the points on the mesh for the Fermi surface, the resistivity comes out 2% higher, and the wire's differs by 3%. The full mesh's density of states is within 3% of the converged one. The phonons' own mesh wasn't refined. The phonons were calculated directly at none of the wavevectors that would double the primitive cell, so an instability there could be missed."]}, "run_times": {"this_property": ["r²SCAN single point (3 atoms, 5×5×5 k-mesh): 1 s on 4 vCPUs (AMD EPYC).", "r²SCAN relaxation, 2 runs (3 atoms): 7 s (8×8×8 k-mesh, 4 steps) and 18 s (15×15×15 k-mesh, 2 steps) on 4 vCPUs.", "r²SCAN DFPT electron–phonon coupling with its ground state, Boltzmann resistivity and Eliashberg equations (3 atoms, 9×9×9 k-mesh, 3×3×3 q-mesh, 26×26×26 fine k- and q-mesh): 7.6 min on 16 vCPUs (AMD EPYC).", "Together these used 2.1 vCPU-hours."]}}